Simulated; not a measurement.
{"material": "Al(111) on Ta₃N₅(110) (pseudobrookite structure)", "family": "metal films on ceramics with which they would react", "design": {"metal": "Al(111)", "substrate": "Ta3N5(110)"}, "interface": "Al(111) on Ta₃N₅(110) (pseudobrookite structure)", "metal_structure": "fcc", "model": "A clean film on a clean face, at 0 K. It is strained to a common cell with at least six of its atoms to a layer, and never to a smaller one or a multiple of that, even where the two lattices match, so it usually meets the face at many different sites. The work of adhesion is the work to part them, or twice the metal's surface energy if that is less. The contact angle follows from it by the Young–Dupré equation.", "method": "r²SCAN+rVV10 with PAW at 450 eV, in the DFT code. The learned potential PET-MAD searched for the face's reconstruction and the film's placing, and DFT relaxed the lowest that it found, with the ceramic's lower half held and the film's outer layers rigid. There is no dipole correction. Each material's crystal and surface energy, and an insulator's band edges, were calculated once beforehand, and aren't among this design's timed runs.", "check_against_measurements": {"summary": "This method failed its check. On 45 pairs that would react, changes in the work of adhesion were 1.3 J/m² from those of liquid drops, mostly read at second hand, where 0.45 was allowed and predicting none gives 0.94. Under half of the large changes had the right sign. The drops' works were divided by 0.78, for temperature. A real drop lies on the products of its reaction, while this film lies on the unreacted crystal. The angle was not scored, and the height and any barrier are unchecked.", "properties": {}}, "warnings": ["A barrier below about 1 eV may be no barrier at all, since r²SCAN's Fermi level stops near its own conduction edge, which lies up to 0.8 eV below HSE06's."], "work_of_adhesion_J_per_m2": 1.41, "work_to_part_J_per_m2": 1.41, "work_to_part_before_sides_relax_J_per_m2": 1.89, "work_to_part_by_PET_MAD_J_per_m2": 1.0, "given_back_as_sides_relax_J_per_m2": {"film": 0.17, "ceramic": 0.31}, "contact_angle_degrees": 68, "metal_surface_energy_J_per_m2": 1.03, "ceramic_surface_energy_mean_of_both_faces_J_per_m2": 1.48, "first_layer_above_highest_ceramic_atom_angstrom": 2.06, "first_layer_to_nearest_ceramic_atom": {"Al–N": {"least_angstrom": 1.9, "mean_angstrom": 2.83, "film_atoms": 8, "film_atoms_near_the_least": 3, "near_means_within_angstrom": 0.35}, "Al–Ta": {"least_angstrom": 2.85, "mean_angstrom": 3.32, "film_atoms": 8, "film_atoms_near_the_least": 4, "near_means_within_angstrom": 0.35}}, "in_the_top_angstrom_of_a_cell_of_the_bare_face": "5 N and 3 Ta", "area_angstrom2": 56.2, "film_principal_strains": [0.0509, -0.0297], "angle_as_laid_between_film_shortest_in_plane_bond_and_face_shortest_repeat_degrees": 0.0, "k_mesh": [5, 3, 1], "electron_barrier_with_HSE06_edges_eV": 0.23, "ceramic_HSE06_gap_on_its_mesh_eV": 2.29, "barrier_range_over_the_middle_atoms_eV": 0.16, "barrier_definition": "The bulk's HSE06 conduction edge, lined up on the electrostatic potential at the slab's middle atoms, less the slab's r²SCAN+rVV10 Fermi level. The range is the span of those atoms' line-ups. That span is between single sites of a thin, relaxed slab, and isn't the mean's error. In 173 test designs the innermost atoms alone moved the mean by at most about 0.25 eV.", "bulk_HSE06_and_r2SCAN_edges_seconds_on_16_CPUs": 50, "crystals": ["Ta₃N₅ is indexed in Cmcm, with a = 3.869 Å, b = 10.242 Å, c = 10.269 Å, as DFT relaxed it. It started from the Crystallography Open Database's entry 1005006, which PET-MAD relaxed first."], "structure_relaxed_by_PET_MAD": {"cell_angstrom": [[0.0, 5.474, 0.0], [-10.269, 0.0, 0.0], [0.0, 0.0, 29.701]], "elements": ["N", "N", "N", "Ta", "Ta", "Ta", "N", "N", "N", "N", "Ta", "Ta", "Ta", "N", "N", "N", "N", "N", "N", "Ta", "Ta", "Ta", "N", "N", "N", "N", "Ta", "Ta", "Ta", "N", "N", "N", "N", "N", "N", "Ta", "Ta", "Ta", "N", "N", "N", "N", "Ta", "Ta", "Ta", "N", "N", "N", "Al", "Al", "Al", "Al", "Al", "Al", "Al", "Al", "Al", "Al", "Al", "Al", "Al", "Al", "Al", "Al", "Al", "Al", "Al", "Al", "Al", "Al", "Al", "Al", "Al", "Al", "Al", "Al", "Al", "Al", "Al", "Al"], "positions_angstrom": [[-0.776, 0.036, 5.5], [-4.36, 0.037, 5.501], [-7.702, 4.826, 5.829], [-2.567, 4.678, 6.057], [-5.754, 4.143, 6.212], [-9.651, 4.142, 6.213], [-1.256, 3.118, 6.431], [-3.881, 3.115, 6.414], [-9.062, 2.206, 6.679], [-6.342, 2.207, 6.684], [-4.527, 1.451, 7.017], [-0.609, 1.45, 7.02], [-7.702, 0.859, 7.236], [-2.568, 0.352, 7.558], [-9.551, 5.156, 7.774], [-5.855, 5.155, 7.775], [-0.764, 1.585, 9.109], [-4.371, 1.586, 9.109], [-7.702, 0.893, 9.326], [-2.568, 0.529, 9.588], [-5.751, 5.379, 9.769], [-9.652, 5.379, 9.769], [-1.223, 4.551, 10.082], [-3.912, 4.551, 10.082], [-9.046, 3.644, 10.418], [-6.358, 3.643, 10.416], [-4.526, 2.816, 10.66], [-0.606, 2.815, 10.659], [-7.702, 2.17, 10.899], [-2.57, 1.81, 11.171], [-9.491, 1.148, 11.395], [-5.913, 1.149, 11.396], [-0.773, 3.061, 12.722], [-4.366, 3.061, 12.727], [-7.705, 2.339, 13.041], [-2.571, 1.913, 13.183], [-5.767, 1.272, 13.434], [-9.637, 1.271, 13.433], [-1.206, 0.539, 13.758], [-3.928, 0.539, 13.767], [-9.036, 5.06, 14.109], [-6.368, 5.057, 14.106], [-4.5, 4.14, 14.284], [-0.643, 4.141, 14.274], [-7.705, 3.576, 14.551], [-2.566, 3.461, 14.763], [-9.59, 2.608, 15.023], [-5.826, 2.605, 15.026], [-5.3, 2.281, 16.823], [-12.826, 0.953, 17.387], [-10.088, 2.271, 16.824], [-7.704, 0.855, 17.479], [-5.003, 5.028, 17.352], [-12.834, 3.606, 16.704], [-10.375, 5.018, 17.35], [-7.713, 3.647, 17.47], [-5.961, 3.586, 19.56], [-13.733, 2.29, 19.594], [-11.185, 3.58, 19.554], [-8.645, 2.258, 19.637], [-5.995, 0.882, 19.648], [-13.716, 4.993, 19.599], [-11.156, 0.873, 19.612], [-8.594, 4.992, 19.666], [-6.932, 4.992, 21.898], [-4.365, 3.623, 21.898], [-12.067, 4.992, 21.898], [-9.5, 3.623, 21.898], [-6.932, 2.254, 21.898], [-4.365, 0.886, 21.898], [-12.067, 2.254, 21.898], [-9.5, 0.886, 21.898], [-5.221, 2.254, 24.201], [-12.923, 0.886, 24.201], [-10.355, 2.254, 24.201], [-7.788, 0.886, 24.201], [-5.221, 4.992, 24.201], [-12.923, 3.623, 24.201], [-10.355, 4.992, 24.201], [-7.788, 3.623, 24.201]]}, "structure_relaxed_by_DFT": {"cell_angstrom": [[0.0, 5.474, 0.0], [-10.269, 0.0, 0.0], [0.0, 0.0, 29.701]], "elements": ["N", "N", "N", "Ta", "Ta", "Ta", "N", "N", "N", "N", "Ta", "Ta", "Ta", "N", "N", "N", "N", "N", "N", "Ta", "Ta", "Ta", "N", "N", "N", "N", "Ta", "Ta", "Ta", "N", "N", "N", "N", "N", "N", "Ta", "Ta", "Ta", "N", "N", "N", "N", "Ta", "Ta", "Ta", "N", "N", "N", "Al", "Al", "Al", "Al", "Al", "Al", "Al", "Al", "Al", "Al", "Al", "Al", "Al", "Al", "Al", "Al", "Al", "Al", "Al", "Al", "Al", "Al", "Al", "Al", "Al", "Al", "Al", "Al", "Al", "Al", "Al", "Al"], "positions_angstrom": [[-0.776, 0.036, 5.5], [-4.36, 0.037, 5.501], [-7.702, 4.826, 5.829], [-2.567, 4.678, 6.057], [-5.754, 4.143, 6.212], [-9.651, 4.142, 6.213], [-1.256, 3.118, 6.431], [-3.881, 3.115, 6.414], [-9.062, 2.206, 6.679], [-6.342, 2.207, 6.684], [-4.527, 1.451, 7.017], [-0.609, 1.45, 7.02], [-7.702, 0.859, 7.236], [-2.568, 0.352, 7.558], [-9.551, 5.156, 7.774], [-5.855, 5.155, 7.775], [-0.764, 1.585, 9.109], [-4.371, 1.586, 9.109], [-7.702, 0.893, 9.326], [-2.568, 0.529, 9.588], [-5.751, 5.379, 9.769], [-9.652, 5.379, 9.769], [-1.223, 4.551, 10.082], [-3.912, 4.551, 10.082], [-9.041, 3.647, 10.399], [-6.361, 3.647, 10.401], [-4.525, 2.817, 10.695], [-0.608, 2.818, 10.69], [-7.701, 2.196, 10.919], [-2.569, 1.839, 11.132], [-9.503, 1.154, 11.357], [-5.901, 1.153, 11.359], [-0.757, 2.999, 12.722], [-4.379, 2.998, 12.733], [-7.703, 2.295, 12.994], [-2.568, 1.927, 13.186], [-5.737, 1.286, 13.402], [-9.665, 1.288, 13.4], [-1.225, 0.498, 13.753], [-3.909, 0.495, 13.758], [-9.04, 5.035, 14.033], [-6.36, 5.03, 14.028], [-4.511, 4.163, 14.303], [-0.621, 4.166, 14.282], [-7.703, 3.566, 14.503], [-2.562, 3.349, 14.738], [-9.562, 2.551, 14.991], [-5.854, 2.548, 14.998], [-5.311, 2.262, 16.8], [-12.792, 0.878, 17.176], [-10.102, 2.254, 16.799], [-7.718, 0.829, 17.298], [-5.008, 5.012, 17.19], [-12.811, 3.582, 16.665], [-10.32, 4.99, 17.188], [-7.718, 3.637, 17.349], [-5.966, 3.592, 19.389], [-13.766, 2.276, 19.342], [-11.214, 3.559, 19.354], [-8.665, 2.237, 19.452], [-6.009, 0.892, 19.45], [-13.704, 4.97, 19.422], [-11.155, 0.868, 19.431], [-8.602, 4.975, 19.498], [-6.935, 4.978, 21.674], [-4.368, 3.609, 21.674], [-12.07, 4.978, 21.674], [-9.502, 3.609, 21.674], [-6.935, 2.24, 21.674], [-4.368, 0.872, 21.674], [-12.07, 2.24, 21.674], [-9.502, 0.872, 21.674], [-5.224, 2.24, 23.978], [-12.926, 0.872, 23.978], [-10.358, 2.24, 23.978], [-7.791, 0.872, 23.978], [-5.224, 4.978, 23.978], [-12.926, 3.609, 23.978], [-10.358, 4.978, 23.978], [-7.791, 3.609, 23.978]]}, "notes_on_the_results": {"warnings": ["By PET-MAD's energies of known phases, these two would react, by 0.50 eV an atom. This is their contact before any new phase has grown."]}, "run_times": ["search of a film's placings with PET-MAD (80 atoms): 64 s on 16 vCPUs (AMD EPYC).", "r²SCAN+rVV10 relaxation of a slab, 5 runs (32 to 80 atoms): 38 to 255 s each on 16 vCPUs (AMD EPYC, Intel Xeon).", "r²SCAN+rVV10 levels of a slab (80 atoms): 39 s on 16 vCPUs (AMD EPYC)."]}